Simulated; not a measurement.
{"formula": "FeZn2Al", "space_group": "I4/mmm", "property": "magnetic ground state among collinear orders", "method": {"name": "r²SCAN", "program": "dft", "known_error": "On metals of V to Ni other than oxides and halides in our tests, it told rightly whether a magnet has a net moment or is an antiferromagnet in 82 of 96, made strong magnets' net moments 14% too large on average, and gave moments to 13 of 22 that have no magnetic order. Its competing phases and elements may have used any of our builds. Put on one zero, their energies agreed within 0.13 meV per atom in nine of ten, but about one magnetic run in fifty ended in another state."}, "notes": ["The moments are spins alone, and a site's is that within a sphere whose radius is about 0.4 of its atom's shortest bond.", "r²SCAN puts the magnetic metals Cr, Fe and Co too low in energy beside many of their compounds, so one that has been made can seem unstable, most of all where that element is among its competing phases.", "Plain r²SCAN's moments in the antiferromagnetic metals that we tested were about right where the measured ones are large, but 1 to 2 μB too high where those are about 2 μB or less. Plain r²SCAN also gives moments, small or large, to many metals that have no magnetic order."], "caution": "Some of these results are doubtful; see the notes after them.", "values": {"magnetic_order": "antiferromagnetic", "kind_of_order_is_decided_in_this_method": true, "net_moment_μB_per_formula_unit": 0.0, "site_moments_μB": {"Fe": [2.24, -2.24], "Al": [0.05, -0.05]}, "list_of_orders": [{"order": "the ground state's order (spins opposed in none of the Fe–Fe pairs at 3.63 Å and all at 4.71 Å)", "energy_meV_per_magnetic_atom": -98}, {"order": "spins opposed in half of the Fe–Fe pairs at 3.63 Å and 3/4 at 4.71 Å", "energy_meV_per_magnetic_atom": -54}, {"order": "spins opposed in half of the Fe–Fe pairs at 3.63 Å and 1/4 at 4.71 Å", "energy_meV_per_magnetic_atom": -20}, {"order": "parallel spins", "energy_meV_per_magnetic_atom": 0}, {"order": "spins opposed in all of the Fe–Fe pairs at 3.63 Å and half at 4.71 Å", "energy_meV_per_magnetic_atom": 34}]}, "structure": {"cell": {"a": 3.64, "c": 7.907}, "sites": [["Fe", "2a", 0, 0, 0], ["Zn", "4d", 0, 0.5, 0.25], ["Al", "2b", 0, 0, 0.5]], "relaxed_in": "r²SCAN", "starting_structure": "a calculated one from the Alexandria database"}, "ground_state": {"method": "r²SCAN", "program": "dft", "energy_above_hull_meV_per_atom": 40}, "notes_on_the_results": {"notes": ["By their coarse meshes of k-points, the list's energies can be several meV off.", "Spins are parallel out to 3.64 Å, and opposed in all of the Fe–Fe pairs at 4.72 Å and in none at 5.15 Å. The spins form alternating (001) layers, 4.0 Å apart.", "This is the lowest state found from 11 collinear starts. The list's distances and energies, per Fe, are from rougher runs with fewer k-points, on the structure relaxed from parallel spins. With the two compared states relaxed and with the full k-points, this state lies 97 meV per Fe below parallel spins. The list leaves out further states, from +21 up."]}}